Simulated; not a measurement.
{"property": "core-level binding energies and their shifts (XPS)", "surface": "Ru(0001), with a quarter layer of O in hcp hollows (2×2)", "species": "SO2 (sulfur dioxide), adsorbed whole. Its S is bonded to 2 Ru of the surface; 1 of its O is bonded to 1 Ru of the surface.", "structure_from": "r²SCAN+rVV10 in our DFT code relaxed it, after a search with a learned potential. It's the lowest structure found in which the adsorbate stays whole, and its reactions, which may lead lower, weren't searched for. In that functional it lies at -2.09 eV from the clean slab and the free adsorbate.", "series": ["Core levels after adsorption of SO2 on the metals, nitrides and oxides that meet in selective deposition, changing the surface", "Core levels after adsorption of SO2 on Ru(0001), changing how the surface is ended"], "slab": "The slab was cut from the bulk crystal, with 4 atomic layers. The lowest 2 are held at the bulk's places. Here its cell has 64 Ru, 6 O and S in all, on 1.01 nm², which makes 0.99 of the added species per nm².", "definition": "A binding energy is the energy that takes one electron out of that atom's core shell, with the other electrons relaxed and the nuclei held, as in the main line of an X-ray photoelectron spectrum (XPS). It counts from the Fermi level. For a shift from a gas, the clean face's work function is added. A shift is this line less the other, so that a positive one is a higher binding energy. Its initial-state part is the change in the depth of the shell's Kohn–Sham level without a hole, and its final-state part is the rest, which is negative where the hole is better screened. Satellites, multiplets and vibrations are left out.", "method": "Plane-wave PAW DFT in VASP 6.6.1, in r²SCAN, RPBE and PBEsol, all on that one structure, with a cutoff of 450 eV, real-space projectors, Gaussian smearing of 0.15 eV, a shifted 3×3 mesh, and the Coulomb kernel cut off across the vacuum. The PAW files are Ru, O and S_GW. Each energy is the difference of two self-consistent total energies, with and without the hole (ΔSCF). The hole is spherical and has no spin, and the rest of the core is frozen. The runs have no spin. The electron goes to the Fermi level. Our own classical correction, for a charge and its mirror image with the calculated dipole, takes out the repulsion of the hole's periodic images. Charges are Bader's, from critic2, and count the hole's own. They're only a rough guide to a shift, since a hole makes its atom's basin swell, and the border between two atoms of one element moves easily. So a species' gain of Bader electrons overstates what the hole draws from the slab, most of all where its atom is bonded to the surface. A bond here is a distance within about 0.4 Å of the sum of two covalent radii.", "scale": "The calculation gives only differences, so each functional is made to match one measured line of each element, which no shift depends on: S 2p3/2 at 170.2 eV in H2S gas (as given by Jolly, 1980); O 1s at 539.9 eV in H2O gas (as given by Ozaki et al., 2016); Ru 3d5/2 at 280 eV from the Fermi level in ruthenium (as given by the X-Ray Data Booklet).", "known_errors": "Our lab check was on faces of metals, clean and with atoms or small molecules. r²SCAN missed 19 measured shifts of the substrate's own top atoms by 0.07 eV on average, or 20% of their mean size (RPBE by 0.06 eV and PBEsol by 0.06 eV), and by 0.1 at most, and had the right sign in 15 of the 15 of 0.2 eV or more. It missed 34 binding energies by 0.20 eV on average, or 0.05% (RPBE by 0.26 eV and PBEsol by 0.27 eV), and by 0.7 at most. In a change of those from one species or surface to another it missed by 0.29 eV, or 23% of the changes' mean size. That met our own marks. On the molecules by which we chose the PAW files, r²SCAN's shifts differed on average from those of all-electron PySCF, whose whole core relaxes, by 0.29 eV for S (6%; 6 molecules; 0.05 eV in the final-state part alone), 0.03 eV for O (2%; 8 molecules; 0.05 eV in the final-state part alone) and 0.34 eV for Ru (5%; 3 molecules; 0.07 eV in the final-state part alone). In tests on Al, Cu or Ru, a line moved by 0.02 eV on average and 0.07 at most with the holes twice as far apart, at the same coverage (6 holes, in PBEsol); by 0.01 eV on average and 0.02 at most with a finer k-mesh (6 holes, in PBEsol); by 0.04 eV on average and 0.14 at most with a cutoff of 600 eV and exact projectors (6 holes, in r²SCAN). At the top of a tall species the holes' distance moved one by 0.11 eV. No thicker slab of a metal was tested. No shift of a surface species from a free molecule was checked against measurements, and such a one also has the error of the face's vacuum level. The lines are for this coverage, and include the field of the species in the other cells. In three PBEsol tests outside metals, a quarter of the coverage moved a line by 0.14 to 0.37 eV, or 14 to 27% of the species' change to the vacuum level. A line also depends on its structure: bonds 0.02 Å shorter moved one molecule's Hf 4f by 0.22 eV.", "substrate": {"about": "Its own lines are of a hole in a supercell of 96 atoms of the bulk crystal, at the slab's calculated lattice. The scales' crystals have lattices of their own, so even a pure metal's line can differ a little from the one that sets its scale.", "binding_energy_eV": {"Ru 3d5/2": {"r²SCAN": 279.99, "RPBE": 280.0, "PBEsol": 279.99}}, "clean_face's_work_function_eV": {"r²SCAN": 5.21, "RPBE": 5.02, "PBEsol": 5.3}, "work_function_with_the_species_in_r²SCAN_eV": 5.93}, "lines": [{"line": "S 2p3/2", "atom": "S1", "which_is": "S in SO2, bonded to 2 O, and to 2 Ru of the surface", "atoms_like_it_with_itself": 1, "bond_lengths_ang": {"O": [1.45, 1.54], "surface Ru": [2.28, 2.28]}, "height_over_the_clean_face's_outermost_heavy_atom_ang": 0.7, "binding_energy_eV": {"r²SCAN": 164.88, "RPBE": 164.84, "PBEsol": 164.86}, "shifts": [{"from": "free SO2's S bonded to 2 O", "eV": {"r²SCAN": -4.66, "RPBE": -4.58, "PBEsol": -4.37}, "initial-state_part_in_r²SCAN_eV": -0.25, "final-state_part_in_r²SCAN_eV": -4.41}], "in_r²SCAN": {"bader_charge_without_and_with_the_hole_e": [1.86, 1.32], "species'_gain_of_bader_electrons_with_the_hole": 0.96, "correction_for_the_hole's_images_already_included_eV": 0.0}}, {"line": "O 1s", "atom": "O2", "which_is": "O in SO2, bonded to S, and to Ru of the surface", "atoms_like_it_with_itself": 1, "bond_lengths_ang": {"S": [1.54], "surface Ru": [2.14]}, "height_over_the_clean_face's_outermost_heavy_atom_ang": 0.9, "binding_energy_eV": {"r²SCAN": 530.3, "RPBE": 530.35, "PBEsol": 530.5}, "shifts": [{"from": "free SO2's O bonded to S", "eV": {"r²SCAN": -4.35, "RPBE": -4.37, "PBEsol": -4.13}, "initial-state_part_in_r²SCAN_eV": -0.46, "final-state_part_in_r²SCAN_eV": -3.89}], "in_r²SCAN": {"bader_charge_without_and_with_the_hole_e": [-1.15, -0.75], "species'_gain_of_bader_electrons_with_the_hole": 0.75, "correction_for_the_hole's_images_already_included_eV": -0.01}}, {"line": "O 1s", "atom": "O3", "which_is": "O in SO2, bonded to S", "atoms_like_it_with_itself": 1, "bond_lengths_ang": {"S": [1.45]}, "height_over_the_clean_face's_outermost_heavy_atom_ang": 2.0, "binding_energy_eV": {"r²SCAN": 530.03, "RPBE": 530.11, "PBEsol": 530.21}, "shifts": [{"from": "free SO2's O bonded to S", "eV": {"r²SCAN": -4.62, "RPBE": -4.61, "PBEsol": -4.43}, "initial-state_part_in_r²SCAN_eV": -1.07, "final-state_part_in_r²SCAN_eV": -3.55}], "in_r²SCAN": {"bader_charge_without_and_with_the_hole_e": [-1.2, -0.76], "species'_gain_of_bader_electrons_with_the_hole": 0.8, "correction_for_the_hole's_images_already_included_eV": -0.03}}, {"line": "Ru 3d5/2", "atom": "Ru4", "which_is": "surface Ru bonded to O and 9 Ru, and to S of the species", "atoms_like_it_with_itself": 2, "bond_lengths_ang": {"O": [2.05], "Ru": "2.61 to 2.85", "species S": [2.28]}, "height_over_the_clean_face's_outermost_heavy_atom_ang": -1.1, "binding_energy_eV": {"r²SCAN": 280.03, "RPBE": 280.03, "PBEsol": 280.02}, "shifts": [{"from": "the substrate's own line", "eV": {"r²SCAN": 0.04, "RPBE": 0.04, "PBEsol": 0.03}, "initial-state_part_in_r²SCAN_eV": 0.01, "final-state_part_in_r²SCAN_eV": 0.03}], "in_r²SCAN": {"bader_charge_without_and_with_the_hole_e": [0.26, -0.06], "correction_for_the_hole's_images_already_included_eV": 0.0}}, {"line": "Ru 3d5/2", "atom": "Ru5", "which_is": "surface Ru bonded to 9 Ru, and to O of the species", "atoms_like_it_with_itself": 1, "bond_lengths_ang": {"Ru": "2.57 to 2.73", "species O": [2.14]}, "height_over_the_clean_face's_outermost_heavy_atom_ang": -1.2, "binding_energy_eV": {"r²SCAN": 279.72, "RPBE": 279.74, "PBEsol": 279.77}, "shifts": [{"from": "the substrate's own line", "eV": {"r²SCAN": -0.28, "RPBE": -0.25, "PBEsol": -0.23}, "initial-state_part_in_r²SCAN_eV": -0.22, "final-state_part_in_r²SCAN_eV": -0.06}], "in_r²SCAN": {"bader_charge_without_and_with_the_hole_e": [0.21, -0.1], "correction_for_the_hole's_images_already_included_eV": 0.0}}], "agreement_of_the_functionals": {"shifts_whose_sign_they_agree_on": 4, "shifts_whose_sign_they_disagree_on": 0, "other_shifts_within_0.1_eV_of_zero_in_one_or_more": 1, "their_mean_span": "0.16 eV, or 6% of the shifts' mean size"}, "clean_face's_top_atoms'_binding_energies_in_r²SCAN_eV": ["O bonded to 3 Ru, 0.0 Å deep: 530.12", "Ru bonded to O and 9 Ru, 1.1 Å deep: 280.10", "Ru bonded to 9 Ru, 1.2 Å deep: 279.49", "Ru bonded to 12 Ru, 3.2 Å deep: 280.20"], "structure": {"about": "In Å, with z along the outward normal. The atoms with lines are numbered, and the rest of the species and the slab's nearest atoms follow.", "cell_ang": [[10.788, 0.0, 0.0], [-5.394, 9.343, 0.0], [0.0, 0.0, 20.0]], "atoms": ["S1 0.00 0.00 0.00", "O2 1.32 -0.76 0.16", "O3 -0.60 0.35 1.27", "Ru4 0.33 1.35 -1.80", "Ru5 1.72 -0.99 -1.93", "O 1.85 2.19 -0.72", "Ru -1.01 -0.96 -1.80", "Ru 1.72 -2.57 -3.95", "Ru 3.09 -0.21 -3.95", "Ru 0.34 -0.20 -3.97", "Ru -2.28 1.31 -1.90", "Ru -0.97 2.10 -3.98", "Ru -0.97 3.68 -1.96", "Ru 3.00 -3.38 -1.87", "Ru 4.42 -0.91 -1.87", "Ru 0.46 -3.40 -1.88", "Ru 3.17 1.31 -1.88", "Ru 1.72 2.12 -4.02", "Ru 1.72 3.77 -1.88", "O -0.97 -2.70 -0.72", "O 4.42 -2.55 -0.75"]}, "run_times": ["the ground state of a slab in VASP, in PBEsol and then RPBE and then r²SCAN (71 atoms): 1,412 s on 16 vCPUs (AMD EPYC).", "a core hole of a slab in VASP, in PBEsol and then RPBE and then r²SCAN, 5 runs (71 atoms): 1,014 to 2,858 s each on 16 vCPUs (AMD EPYC)."]}